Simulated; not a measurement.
{"property": "hyperfine couplings of a paramagnetic defect, as ESR and ENDOR would see them", "host": "monoclinic ZrO₂", "formula": "ZrO2", "defect": "Cl on a site of O next to N on a site of O", "symbol": "Cl_O–N_O", "charge": 1, "spin_S": "1/2", "lies_on": "site 2 of O's 2 kinds (3 Zr at a mean 2.09 Å in the crystal) and site 2 of O's 2 kinds (3 Zr at a mean 2.09 Å in the crystal)", "method": "Every coupling is calculated by DFT, and not measured, in the plane-wave PAW program VASP 6.6.1 (a patched build), with the tensors as in Szász, Hornos, Marsman and Gali (Phys. Rev. B 88, 075202). Each is under its method's name: the screened hybrid HSE06; DD-PBE0, an unscreened hybrid with a share of 1/ε∞ = 0.206 of exact exchange (with ε∞ from r²SCAN in our DFT code); the meta-GGA r²SCAN; or the GGA PBEsol. With less exact exchange a trapped carrier tends to spread further. The cell has 144 sites, on r²SCAN's lattice from our DFT code, with the Γ point alone, a cutoff of 400 eV and the PAW files Cl_GW, N, O and Zr_sv_GW. The starting structure and the spin came from an earlier search over sites, shapes and spins, in r²SCAN and HSE06 in our DFT code. HSE06 relaxed it at that spin, aiming at forces under 0.05 eV/Å. Each method was then made self-consistent at that one structure and spin, from HSE06's orbitals. The contact term includes VASP's perturbative term for the core's polarisation at N and O, which VASP finds with a GGA's potential in every method. It leaves out the frozen core's polarisation at Cl and Zr. The calculation is scalar-relativistic, with no spin–orbit coupling, and so has no g shift and no orbital term. It has no vibrations either. Nuclear spins, moments and abundances are from EasySpin's table, after Stone (IAEA INDC(NDS)-0658 and 0650).", "lab_check": "For nuclei other than transition-metal guests' own, the method passed its check against 73 measured couplings of 45 centres: HSE06's median error in a coupling's size was 7%, with 65 within 30%. DD-PBE0's was 7%, r²SCAN's 10% and PBEsol's 19%. HSE06's median error in 16 measured quadrupole couplings' sizes was 8%, and 58 of 71 centres had the point group of their source's model. Signs weren't checked, and many of the measured values were read from abstracts or from others' tables. Another 8 measured centres have no finished calculation.", "known_error": "In tests in HSE06 on a few centres, the largest coupling of the atom with the most spin changed by up to 7% in a cell twice as large (5 centres, in SiC, AlN, Si₃N₄ and HfO₂), by up to 3% with a higher cutoff and finer grids (9 centres), and by under 1% when relaxed further (10). In the first two of those tests, weaker couplings changed by up to 11% and 6%. All of those were at the Γ point. For five more centres in smaller cells of InGaZnO₄, In₂O₃ and ZnO, three of them at a mean-value point, the higher cutoff and finer grids changed none by over 4%. In narrower gaps the spin reaches further, and the errors are larger: for Se⁺ in Si, in PBEsol, 512 sites on a mesh changed the nearest Si's coupling by about 20%, and a weaker one by over a factor of two. Each PAW file was tested on a few small radicals or free ions, against all-electron X2C in PySCF in the same functional, with the coupling's operator by our own code. Each isotope below has VASP's error in a for the worst test with s-like spin, and for the worst with pure p or d spin, whose a comes from polarisation alone, where there was such a test. Those errors are percentages of the all-electron HSE06 value, and a positive one lies on the side away from zero. With p or d spin, much of r²SCAN's and PBEsol's difference from HSE06 in a is this error in the core's treatment, so b and the atoms' spins compare the functionals more fairly. The field gradients weren't tested in that way. Quadrupole couplings of B, Zn, Ga, Ge and In may be somewhat off. Searching 61 defects again, with three times the random moves, found a lower state at 7 of their 183 stable charges (4%).", "definitions": "Couplings are for H = S·A·I, with the state's whole spin S, and include the sign of the isotope's magnetic moment. The isotropic part a is the contact term. The axial part b is half of the dipolar principal value of largest size, so an axial tensor has a + 2b along its axis and a − b across it. At g = 2, 28.0 MHz splits a line by 1 mT. Vzz is the electric field gradient's principal value of largest size, and η is |Vxx − Vyy|/|Vzz|. In the methods other than HSE06, b and Vzz are from the principal values whose axes lie nearest to HSE06's. An atom's spin is the net spin, in electrons, of all the space that is nearer to it than to any other atom, so a vacancy's is shared among its neighbours. The parts by angular momentum are those within its PAW sphere, which misses much of a diffuse orbital and can take in some of a neighbour's. Places are in Å from the defect's middle. They and the axes are in the Cartesian frame of the primitive cell below. A small v is a vacancy.", "notes": ["In the search this charge was never the lowest, at any Fermi level in the gap, so it would be seen only out of equilibrium, as after light or irradiation.", "A list of an atom's neighbours stops at twelve, so more can lie within its range of lengths.", "A small a of Zr is rough, and wasn't used in finding the point group. The couplings were calculated with VASP's fine grid doubled. "], "structure_in_HSE06": {"in_words": "One Cl lies 0.64 Å from a 3-fold site of O, with 3 Zr at 2.42 to 2.63 Å, 8 O at 2.65 to 3.08 Å and 1 N at 2.80 Å. One N lies on a 3-fold site of O, with 3 Zr at 2.16 to 2.23 Å and 3 O at 2.67 to 2.77 Å. Those two atoms are 2.80 Å apart.", "atoms_as_element_x_y_z_spin": ["Cl 0.60 0.71 -1.05 0.00", "N -0.60 -0.71 1.05 0.86", "Zr -1.81 -2.31 1.83 0.01", "Zr 1.25 0.33 1.47 -0.01", "Zr -1.66 -0.21 -0.84 -0.01", "Zr 1.76 2.81 -1.38 0.00", "O -0.32 -1.74 -1.45 0.04", "O 2.68 1.56 0.38 0.00", "O -3.06 -1.29 0.19 0.00", "O 0.96 2.09 -3.35 0.00", "O -0.03 1.82 2.03 0.03", "O 2.25 -1.22 0.20 0.01", "O -1.03 -1.62 3.72 0.01", "O -2.44 1.42 0.39 0.02", "O -0.05 -3.35 2.09 0.02", "O 3.20 1.47 -2.26 0.00", "O -2.04 1.37 -2.25 0.00"]}, "spin_on_all_atoms_by_element": {"HSE06": {"Cl": 0.0, "N": 0.86, "O": 0.15, "Zr": -0.01}, "DD-PBE0": {"Cl": 0.0, "N": 0.85, "O": 0.15, "Zr": -0.01}, "r²SCAN": {"Cl": 0.0, "N": 0.84, "O": 0.17, "Zr": -0.01}, "PBEsol": {"Cl": 0.0, "N": 0.78, "O": 0.22, "Zr": 0.0}}, "isotopes": {"¹⁴N": {"I": "1", "γ/2π_MHz/T": 3.078, "Q_barn": 0.02044, "natural_abundance_percent": 99.632, "tests_on_radicals": {"with s-like spin": {"all_electron_a_in_HSE06_MHz": 127, "VASP's_error_percent": {"HSE06": 2, "r²SCAN": 13, "PBEsol": 5}}, "with pure p spin": {"all_electron_a_in_HSE06_MHz": 26.2, "VASP's_error_percent": {"HSE06": 6, "r²SCAN": 67, "PBEsol": 22}}, "VASP's_error_in_b_in_HSE06_percent": 3}}, "³⁵Cl": {"I": "3/2", "γ/2π_MHz/T": 4.177, "Q_barn": -0.0817, "natural_abundance_percent": 75.78, "tests_on_radicals": {"with s-like spin": {"all_electron_a_in_HSE06_MHz": 75.1, "VASP's_error_percent": {"HSE06": 2, "r²SCAN": -10, "PBEsol": 9}}, "with pure p spin": {"all_electron_a_in_HSE06_MHz": -17.0, "VASP's_error_percent": {"HSE06": -28, "r²SCAN": 82, "PBEsol": -97}}, "VASP's_error_in_b_in_HSE06_percent": 0}}, "¹⁷O": {"I": "5/2", "γ/2π_MHz/T": -5.774, "Q_barn": -0.0256, "natural_abundance_percent": 0.038, "tests_on_radicals": {"with s-like spin": {"all_electron_a_in_HSE06_MHz": -275, "VASP's_error_percent": {"HSE06": 3, "r²SCAN": 15, "PBEsol": 6}}, "with pure p spin": {"all_electron_a_in_HSE06_MHz": -58.8, "VASP's_error_percent": {"HSE06": 5, "r²SCAN": 69, "PBEsol": 19}}, "VASP's_error_in_b_in_HSE06_percent": 2}}, "⁹¹Zr": {"I": "5/2", "γ/2π_MHz/T": -3.975, "Q_barn": -0.176, "natural_abundance_percent": 11.22, "tests_on_radicals": {"with pure d spin": {"all_electron_a_in_HSE06_MHz": 241, "VASP's_error_percent": {"HSE06": 16, "r²SCAN": 58}}, "with s-like spin": {"all_electron_a_in_HSE06_MHz": -255, "VASP's_error_percent": {"HSE06": -12, "r²SCAN": -9, "PBEsol": -10}}, "VASP's_error_in_b_in_HSE06_percent": 0}}}, "about_the_shells": "No symmetry was imposed on the runs. The approximate point group has those of the crystal's operations that keep the nearby atoms within 0.07 Å (0.2 Å in a flexible network, if its bonds match), and the main spins and their couplings within 15%, in HSE06 or on a mesh if one was run. Spins and tensors are averaged over it, since the supercell and its k-point often have less symmetry than the defect. Where they split like nuclei by more than that, the group found is too low. A shell is the nuclei of one element that lie about as far from the defect's middle and whose principal values match within about 5% of the largest, by symmetry or by chance. Its values are their mean, and its place, neighbours and axis are those of one of them. Only the defect's own atoms, those with the most spin and the most strongly coupled are given, and none that lies nearly as close to the defect's image in the next cell. The values are for one frozen structure, whose spin can be gathered on fewer atoms than ESR finds. A real centre that hops or tunnels between like distortions shows their average, and one on another of the host's sites may differ.", "approximate_point_group": "C1", "shells": [{"nucleus": "¹⁴N", "count": 1, "role": "the defect's own and the one with the most spin in HSE06", "place_Å": "-0.60 -0.71 1.05", "neighbours": "3 Zr at 2.16 to 2.23 Å", "spin_on_each_atom": {"HSE06": 0.86, "DD-PBE0": 0.851, "r²SCAN": 0.841, "PBEsol": 0.775}, "spin_in_its_sphere_in_HSE06": {"s": 0.017, "p": 0.522}, "isotropic_a_MHz": {"HSE06": 18.0, "DD-PBE0": 16.9, "r²SCAN": 42.1, "PBEsol": 14.1}, "core's_part_of_a_in_HSE06_MHz": -37.4, "axial_b_MHz": {"HSE06": 36.5, "DD-PBE0": 36.3, "r²SCAN": 36.5, "PBEsol": 32.8}, "principal_values_in_HSE06_MHz": [91.0, -18.9, -18.2], "axis_of_b_in_HSE06": "-0.51 0.69 0.51", "quadrupole_coupling_eQVzz/h_MHz": {"HSE06": 6.18, "DD-PBE0": 6.18, "r²SCAN": 6.09, "PBEsol": 5.82}, "η_in_HSE06": 0.03}, {"nucleus": "³⁵Cl", "count": 1, "role": "the defect's own", "place_Å": "0.60 0.71 -1.05", "from_the_nearest_atom_with_the_most_spin_Å": 2.8, "neighbours": "3 Zr at 2.42 to 2.63 Å and 3 O at 2.65 to 2.71 Å", "spin_on_each_atom": {"HSE06": 0.001, "DD-PBE0": 0.001, "r²SCAN": 0.001, "PBEsol": 0.002}, "spin_in_its_sphere_in_HSE06": {"p": 0.002}, "isotropic_a_MHz": {"HSE06": -0.19, "DD-PBE0": -0.19, "r²SCAN": -0.37, "PBEsol": -0.4}, "axial_b_MHz": {"HSE06": 0.62, "DD-PBE0": 0.63, "r²SCAN": 0.67, "PBEsol": 0.76}, "principal_values_in_HSE06_MHz": [1.05, -1.0, -0.61], "axis_of_b_in_HSE06": "0.13 0.88 -0.45", "quadrupole_coupling_eQVzz/h_MHz": {"HSE06": 9.41, "DD-PBE0": 9.39, "r²SCAN": 9.04, "PBEsol": 9.38}, "η_in_HSE06": 0.89}, {"nucleus": "¹⁷O", "count": 1, "place_Å": "-0.32 -1.74 -1.45", "from_the_nearest_atom_with_the_most_spin_Å": 2.72, "neighbours": "3 Zr at 2.10 to 2.13 Å", "spin_on_each_atom": {"HSE06": 0.038, "DD-PBE0": 0.04, "r²SCAN": 0.043, "PBEsol": 0.053}, "spin_in_its_sphere_in_HSE06": {"s": 0.002, "p": 0.031}, "isotropic_a_MHz": {"HSE06": -17.9, "DD-PBE0": -17.6, "r²SCAN": -20.3, "PBEsol": -16.5}, "core's_part_of_a_in_HSE06_MHz": 5.01, "axial_b_MHz": {"HSE06": -6.24, "DD-PBE0": -6.45, "r²SCAN": -7.07, "PBEsol": -8.09}, "principal_values_in_HSE06_MHz": [-30.3, -11.8, -11.5], "axis_of_b_in_HSE06": "-0.11 0.09 0.99", "quadrupole_coupling_eQVzz/h_MHz": {"HSE06": 1.55, "DD-PBE0": 1.52, "r²SCAN": 1.44, "PBEsol": 1.37}, "η_in_HSE06": 0.84}, {"nucleus": "¹⁷O", "count": 1, "place_Å": "-0.03 1.82 2.03", "from_the_nearest_atom_with_the_most_spin_Å": 2.77, "neighbours": "3 Zr at 2.04 to 2.22 Å", "spin_on_each_atom": {"HSE06": 0.031, "DD-PBE0": 0.032, "r²SCAN": 0.036, "PBEsol": 0.045}, "spin_in_its_sphere_in_HSE06": {"s": 0.001, "p": 0.026}, "isotropic_a_MHz": {"HSE06": -10.2, "DD-PBE0": -9.9, "r²SCAN": -12.1, "PBEsol": -8.72}, "core's_part_of_a_in_HSE06_MHz": 4.19, "axial_b_MHz": {"HSE06": -5.24, "DD-PBE0": -5.43, "r²SCAN": -6.02, "PBEsol": -6.97}, "principal_values_in_HSE06_MHz": [-20.6, -5.05, -4.78], "axis_of_b_in_HSE06": "0.47 0.87 0.13", "quadrupole_coupling_eQVzz/h_MHz": {"HSE06": -0.82, "DD-PBE0": -0.79, "r²SCAN": -0.71, "PBEsol": -0.71}, "η_in_HSE06": 0.86}, {"nucleus": "⁹¹Zr", "count": 1, "place_Å": "1.25 0.33 1.47", "from_the_nearest_atom_with_the_most_spin_Å": 2.16, "neighbours": "5 O at 2.04 to 2.24 Å, 1 N at 2.16 Å and 1 Cl at 2.63 Å", "spin_on_each_atom": {"HSE06": -0.006, "DD-PBE0": -0.006, "r²SCAN": -0.009, "PBEsol": -0.005}, "spin_in_its_sphere_in_HSE06": {"s": -0.003, "d": -0.008, "f": 0.001}, "isotropic_a_MHz": {"HSE06": 13.9, "DD-PBE0": 13.5, "r²SCAN": 15.1, "PBEsol": 11.6}, "axial_b_MHz": {"HSE06": -0.77, "DD-PBE0": -0.75, "r²SCAN": -0.69, "PBEsol": -0.66}, "principal_values_in_HSE06_MHz": [15.2, 14.2, 12.4], "axis_of_b_in_HSE06": "-0.33 0.79 0.52", "quadrupole_coupling_eQVzz/h_MHz": {"HSE06": -37.3, "DD-PBE0": -37.2, "r²SCAN": -36.3, "PBEsol": -36.5}, "η_in_HSE06": 0.91}, {"nucleus": "⁹¹Zr", "count": 1, "place_Å": "-1.81 -2.31 1.83", "from_the_nearest_atom_with_the_most_spin_Å": 2.16, "neighbours": "6 O at 2.06 to 2.30 Å and 1 N at 2.16 Å", "spin_on_each_atom": {"HSE06": 0.007, "DD-PBE0": 0.007, "r²SCAN": 0.004, "PBEsol": 0.009}, "spin_in_its_sphere_in_HSE06": {"s": -0.002, "d": -0.001, "f": 0.001}, "isotropic_a_MHz": {"HSE06": 12.5, "DD-PBE0": 11.9, "r²SCAN": 13.0, "PBEsol": 10.2}, "axial_b_MHz": {"HSE06": -1.81, "DD-PBE0": -1.81, "r²SCAN": -1.72, "PBEsol": -1.71}, "principal_values_in_HSE06_MHz": [14.7, 13.9, 8.85], "axis_of_b_in_HSE06": "-0.50 0.55 0.67", "quadrupole_coupling_eQVzz/h_MHz": {"HSE06": -23.7, "DD-PBE0": -23.6, "r²SCAN": -23.4, "PBEsol": -23.1}, "η_in_HSE06": 0.51}, {"nucleus": "¹⁷O", "count": 1, "place_Å": "-2.44 1.42 0.39", "from_the_nearest_atom_with_the_most_spin_Å": 2.89, "neighbours": "4 Zr at 2.19 to 2.31 Å", "spin_on_each_atom": {"HSE06": 0.017, "DD-PBE0": 0.017, "r²SCAN": 0.018, "PBEsol": 0.021}, "spin_in_its_sphere_in_HSE06": {"s": 0.001, "p": 0.013}, "isotropic_a_MHz": {"HSE06": -6.77, "DD-PBE0": -6.6, "r²SCAN": -7.48, "PBEsol": -5.61}, "core's_part_of_a_in_HSE06_MHz": 2.07, "axial_b_MHz": {"HSE06": -2.85, "DD-PBE0": -2.9, "r²SCAN": -3.16, "PBEsol": -3.23}, "principal_values_in_HSE06_MHz": [-12.5, -3.96, -3.89], "axis_of_b_in_HSE06": "-0.61 0.70 -0.37", "quadrupole_coupling_eQVzz/h_MHz": {"HSE06": 0.8, "DD-PBE0": 0.79, "r²SCAN": 0.82, "PBEsol": 0.75}, "η_in_HSE06": 0.85}, {"nucleus": "⁹¹Zr", "count": 1, "place_Å": "-1.66 -0.21 -0.84", "from_the_nearest_atom_with_the_most_spin_Å": 2.23, "neighbours": "5 O at 2.05 to 2.19 Å, 1 N at 2.23 Å and 1 Cl at 2.45 Å", "spin_on_each_atom": {"HSE06": -0.011, "DD-PBE0": -0.01, "r²SCAN": -0.012, "PBEsol": -0.009}, "spin_in_its_sphere_in_HSE06": {"s": -0.003, "p": -0.001, "d": -0.01}, "isotropic_a_MHz": {"HSE06": 10.1, "DD-PBE0": 9.43, "r²SCAN": 11.2, "PBEsol": 8.09}, "axial_b_MHz": {"HSE06": 0.53, "DD-PBE0": 0.5, "r²SCAN": 0.54, "PBEsol": 0.37}, "principal_values_in_HSE06_MHz": [11.2, 9.72, 9.43], "axis_of_b_in_HSE06": "0.27 -0.28 0.92", "quadrupole_coupling_eQVzz/h_MHz": {"HSE06": -31.2, "DD-PBE0": -31.1, "r²SCAN": -30.5, "PBEsol": -30.2}, "η_in_HSE06": 0.86}], "agreement_between_methods": {"about": "Each is against HSE06. The overlap is 1 − Σ|s − s′|/Σ(|s| + |s′|) over all atoms, and is 1 where their spins are the same. The counts and the mean are over the shells above that have a principal value of 5 MHz or more in HSE06, and the mean is of the changes' sizes, in the principal value whose axis lies nearest to that of HSE06's largest. DD-PBE0 has nearly HSE06's share of exact exchange in this host, so their agreement is little test.", "DD-PBE0": {"overlap_of_the_atoms'_spins": 0.99, "shells_with_the_same_sign_of_a": "7 of 7", "same_strongest_shell": true, "mean_change_in_the_largest_principal_value_percent": 2}, "r²SCAN": {"overlap_of_the_atoms'_spins": 0.97, "shells_with_the_same_sign_of_a": "7 of 7", "same_strongest_shell": true, "mean_change_in_the_largest_principal_value_percent": 13}, "PBEsol": {"overlap_of_the_atoms'_spins": 0.92, "shells_with_the_same_sign_of_a": "7 of 7", "same_strongest_shell": true, "mean_change_in_the_largest_principal_value_percent": 12}}, "host_crystal": {"space_group": "P2_1/c", "primitive_cell_Å": ["5.1534 0.0000 -0.0098", "0.0000 5.2249 0.0000", "-0.8617 0.0000 5.2606"], "supercell_matrix": [[-1, -2, -1], [1, -2, 1], [-2, 1, 1]], "nearest_image_Å": 12.5}, "run_times": ["a rough start in PBEsol or PBEsol+U, an HSE06 relaxation, and the couplings in HSE06 and then in the three other methods, in VASP (144 atoms): 8,793 s on 16 vCPUs (AMD EPYC)."]}